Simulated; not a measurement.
{"formula": "LiCaPuF8", "space_group": "C2", "property": "orbital make-up of the electronic states", "method": {"name": "r²SCAN+U (U = 1 eV on Pu), with Löwdin's projections of the states", "program": "dft", "known_error": "We haven't tested it with a U on an f shell, and without a U another choice of orbitals often changes a share by 10 to 60% of itself, and typically moves a centre by 0.1 eV, or by 0.3 for an early metal's d and 0.7 for a metal's p."}, "notes": ["The DFT code projects the states on free atoms' orbitals, made orthogonal by Löwdin's method, and our own script averages over energy, so counts and shares are approximate.", "A shell's centre is the mean energy of the middle 80% of its filled states, over all its element's atoms, and its marks are the means around their 10% and 90% points. Its count includes its share of the bonds, so a formally empty shell has one too.", "What a shell has below the lowest energy that is counted, as in the 2s bands of N, O and F, is left out, so its count can be short.", "Energies are from the valence-band top, and states are counted down to −12 eV. A shell may have gaps between its marks, so its centre is a mean and needn't be a level. Weight in a distant band can pull a mark far out, and the centre too.", "The U lowers the filled states of the shell that it acts on and raises the empty ones, so these figures depend on its size.", "In reality the 5f states of Pu are much changed by spin–orbit coupling and by correlation, which are left out, so their figures are only a rough guide.", "The shares of the highest filled and the lowest empty state are means over any states that are degenerate with them. Those within 0.3 eV can differ, since a flatter band nearby can outweigh that state.", "The rest of the states lies in shells that aren't named, such as most elements' outer s, or in no orbital, as between the atoms. Most metals' empty p shells aren't projected on, so their neighbours' counts and shares take in part of that weight.", "The empty d shell of Ca is projected on for the shares, and not for the counts.", "The d shells of Ca and Pu are wide enough to take in part of the neighbours' states, so their weight in the filled states can be too high.", "The remaining notes are on the crystal's structure and ground state.", "With spin–orbit coupling a gap in r²SCAN+U is usually too narrow, so it needn't be nearer the real one than the gap without.", "r²SCAN+U can choose the wrong magnetic order, or give one to a crystal that really has none."], "caution": "The crystal's structure or ground state is in some doubt; see the notes after the results.", "values": {"filled_shells": {"Pu 6d": {"electrons_per_atom": 1.2, "centre_eV": -3.11, "lower_mark_eV": -3.5, "upper_mark_eV": -2.2}, "Pu 5f": {"electrons_per_atom": 4.3, "centre_eV": -1.66, "lower_mark_eV": -3.0, "upper_mark_eV": -0.2}, "F 2p": {"electrons_per_atom": 5.5, "centre_eV": -1.81, "lower_mark_eV": -3.3, "upper_mark_eV": -0.6}}, "shares_within_0.3_eV_of_the_valence_band_top_percent": {"F 2p": 58, "Pu 5f": 39, "the rest": 3}, "shares_within_0.3_eV_of_the_conduction_band_bottom_percent": {"Pu 5f": 81, "F 2p": 16, "the rest": 3}, "shares_of_the_highest_filled_state_percent": {"F 2p": 66, "Pu 5f": 31, "the rest": 3}, "shares_of_the_lowest_empty_state_percent": {"Pu 5f": 83, "F 2p": 14, "the rest": 3}, "other_spins_edge_below_the_valence_band_top_eV": 0.34, "other_spins_edge_above_the_conduction_band_bottom_eV": 0.98, "top_and_bottom_have_opposite_spins": false}, "structure": {"cell": {"a": 6.713, "b": 10.805, "c": 4.994, "beta": 127.78}, "sites": [["Li", "2a", 0, 0, 0], ["Ca", "2b", 0, 0.7003, 0.5], ["Pu", "2a", 0, 0.4381, 0], ["F", "4c", 0.1291, 0.2894, 0.3442], ["F", "4c", 0.1494, 0.8716, 0.8872], ["F", "4c", 0.2171, 0.5255, 0.5001], ["F", "4c", 0.2168, 0.5961, 0.0029]], "relaxed_in": "r²SCAN+U (U = 1 eV on Pu)", "starting_structure": "a calculated one, made by putting other elements into a structure from the Materials Project or the Crystallography Open Database and relaxing it with the learned potential PET-OMat"}, "ground_state": {"method": "r²SCAN+U", "program": "dft", "energy_above_hull_meV_per_atom": 50, "magnetic_order": "ferromagnetic", "kind_of_order_is_decided_in_this_method": false}, "notes_on_the_results": {"notes": ["The remaining notes are on the crystal's structure and ground state.", "The crystal's relaxation moved far from the starting structure.", "The crystal's relaxation began in space group I-4 with 11 atoms in the primitive cell, and didn't keep that symmetry.", "The ground state's moments on plutonium are the spins alone, without the orbital moments that spin–orbit coupling brings. The real moments on plutonium, and their order, may be quite different, or they may vanish.", "The magnetic order is undecided, since the lowest states are too close to rank with confidence.", "The gap depends on the order: in r²SCAN+U and on the same k-points, another state, with opposed spins and no net moment, has a gap that is 0.07 eV wider.", "The electrons with a U may settle in several states, and this is the lowest that a search found in this cell. An order of f orbitals can distort a crystal far more here than it really does."]}, "run_times": {"this_property": ["r²SCAN+U single point with density of states, 2 runs (11 atoms, 6×6×6 k-mesh, 13×13×13 k-mesh for the density of states, spin-polarised): 3.6 min each on 16 vCPUs (Intel Xeon).", "Of these, the runs added for the analysis of the shells (methods run: r²SCAN+U) used 58 vCPU-minutes.", "Of these, the runs added for the analysis of the band edges (methods run: r²SCAN+U) used 57 vCPU-minutes.", "A calculation may also rest on runs that weren't added for it."]}}